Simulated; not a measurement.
{"formula": "SnF4", "space_group": "I4/mmm", "property": "Seebeck coefficient against doping and temperature", "of": {"carriers": "electrons"}, "method": {"name": "Boltzmann equation at a constant relaxation time, on HSE06's bands with spin–orbit coupling, as our own script fitted them to its levels and r²SCAN's", "program": "The DFT code and BoltzTraP2 26.3.1"}, "notes": ["BoltzTraP2 interpolated the bands from 195 k-points that symmetry leaves distinct, and misses further points near the edges by about 1 meV.", "Each mass is that of one parabolic band with as many electrons and the same conductivity or Seebeck coefficient.", "The values without an axis are for grains of all orientations side by side.", "While one sign of carrier conducts, the coefficient depends on how the relaxation time changes with energy, and not on its length. The second set of values has scattering in proportion to the density of states, which in doped crystals missed measurements by more, nearly always falling short, and sometimes had the wrong sign.", "The highest power factor is sought among the dopings of 10¹⁷ to 10²¹ per cm³ that give the coefficient the carriers' own sign, and leave the Fermi level within 0.5 eV of the gap.", "Doping only moves the Fermi level in the static crystal's bands, which is crude at 10²¹ per cm³. Phonon drag and polarons are left out, and whether the crystal can be so doped or so heated isn't calculated.", "The remaining notes are on the crystal's structure and ground state.", "The gap of a halide in r²SCAN+rVV10 is typically 25 to 35% too narrow, by our tests."], "caution": "Some of these results are doubtful; see the notes after them.", "values": {"net_doping_per_cm3": [1e+18, 1e+19, 1e+20, 1e+21], "seebeck_coefficient_microvolt_per_K": {"300 K": [-420, -228, -76, null], "600 K": [-510, -314, -136, null], "900 K": [-563, -366, -180, null]}, "seebeck_coefficient_with_scattering_by_density_of_states_microvolt_per_K": {"300 K": [-370, -184, -51, null], "600 K": [-462, -267, -99, null], "900 K": [-514, -318, -137, null]}, "seebeck_coefficient_by_axis_microvolt_per_K": {"a": {"300 K": [-420, -228, -77, null], "600 K": [-511, -315, -137, null], "900 K": [-565, -368, -182, null]}, "c": {"300 K": [-418, -226, -75, null], "600 K": [-507, -311, -133, null], "900 K": [-559, -362, -175, null]}}, "conductivity_over_relaxation_time_1e18_per_ohm_m_s": {"300 K": [0.05, 0.5, 4.8, null], "600 K": [0.049, 0.49, 4.8, null], "900 K": [0.048, 0.48, 4.7, null]}, "conductivity_over_relaxation_time_by_axis_1e18_per_ohm_m_s": {"a": {"300 K": [0.053, 0.53, 5.2, null], "600 K": [0.053, 0.53, 5.2, null], "900 K": [0.052, 0.52, 5.1, null]}, "c": {"300 K": [0.042, 0.42, 4.0, null], "600 K": [0.041, 0.41, 3.9, null], "900 K": [0.039, 0.39, 3.8, null]}}, "fermi_level_above_the_conduction_band_bottom_eV": {"300 K": [-0.06, 0.01, 0.13, null], "600 K": [-0.18, -0.05, 0.12, null], "900 K": [-0.31, -0.13, 0.09, null]}, "conductivity_mass_in_electron_masses": {"300 K": [0.57, 0.57, 0.58, null], "600 K": [0.58, 0.58, 0.59, null], "900 K": [0.59, 0.59, 0.6, null]}, "seebeck_mass_in_electron_masses": {"300 K": [0.56, 0.56, 0.57, null], "600 K": [0.57, 0.57, 0.57, null], "900 K": [0.57, 0.57, 0.58, null]}, "highest_power_factor_over_relaxation_time_1e10_W_per_m_K2_s": {"300 K": 3.2, "600 K": 8.8, "900 K": 16}, "doping_at_that_power_factor_per_cm3": {"300 K": 4e+19, "600 K": 1e+20, "900 K": 2e+20}, "seebeck_coefficient_at_that_power_factor_microvolt_per_K": {"300 K": -130, "600 K": -131, "900 K": -132}, "gap_of_these_bands_eV": 5.67}, "structure": {"cell": {"a": 4.062, "c": 7.67}, "sites": [["Sn", "2a", 0, 0, 0], ["F", "4c", 0, 0.5, 0], ["F", "4e", 0, 0, 0.2462]], "relaxed_in": "r²SCAN+rVV10", "starting_structure": "a measured one from the Crystallography Open Database"}, "ground_state": {"method": "r²SCAN+rVV10", "program": "dft", "energy_above_hull_meV_per_atom": 0, "magnetic_order": "none"}, "notes_on_the_results": {"notes": ["The bands are r²SCAN's, corrected by a fit to HSE06's own levels at 60 k-points. Near the edges the fit misses a point that is left out of it by about 3 meV, on average.", "The bands have a gap of 5.67 eV, against a gap of 4.23 eV in r²SCAN with spin–orbit coupling.", "Within 0.3 eV of their bottom, the conduction bands have minima at Γ (one valley).", "A null Seebeck coefficient at one doping is where the Fermi level would lie over 0.5 eV beyond the gap, which wasn't calculated.", "The remaining notes are on the crystal's structure and ground state.", "Learned potentials relaxed some other structures of this formula and put them higher, and DFT didn't calculate them, so one may still be lower."], "on_the_method": {"known_error": "In our only tests with gaps over 1 eV in r²SCAN, on three oxides and TiCoSb, whose gaps reach 2.2 eV, it fell short of all 14 measured coefficients, typically by a third."}}, "run_times": {"this_property": ["r²SCAN single point, 2 runs (5 atoms): 4 s (128 k-points) and 6 s (600 k-points) on 4 vCPUs (AMD EPYC).", "r²SCAN single point with band energies, 2 runs (5 atoms, 128 k-points): 5 s (bands at 7 k-points) and 7 s (bands at 90 k-points) on 4 vCPUs (AMD EPYC).", "r²SCAN+SOC single point with band energies, 4 runs (5 atoms, 128 k-points): from 8 s (bands at 12 k-points) to 13 s (bands at 66 k-points) on 4 vCPUs (AMD EPYC), summing to 39 s.", "r²SCAN+SOC single point with band energies (5 atoms, 128 k-points, bands at 139 k-points): 7 s on 16 vCPUs (AMD EPYC).", "Gaussian-process model of a hybrid's correction to the bands, 3 runs: 1 to 2 s each on 4 vCPUs (AMD EPYC), summing to 5 s.", "HSE06+SOC single point with band energies, 2 runs (5 atoms, 75 k-points, light settings): 29 s (bands at 20 k-points) and 34 s (bands at 28 k-points) on 16 vCPUs (AMD EPYC).", "BoltzTraP2, band interpolation and Boltzmann transport (5 atoms, 6 bands, 195 irreducible k-points): 10 s on 4 vCPUs (AMD EPYC).", "BoltzTraP2, band interpolation and search for valleys (5 atoms, 6 bands, 195 irreducible k-points): 5 s on 4 vCPUs (AMD EPYC).", "Together these used 24 vCPU-minutes."]}}